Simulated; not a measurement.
{"formula": "Mg3BiN", "space_group": "Pm-3m", "property": "point defect", "of": {"defect": "interstitial Bi"}, "method": {"name": "HSE06 supercell at one k-point, with the atoms held where r²SCAN left them after a search in PBEsol, and corrected for its size", "program": "VASP 6.6.1, with our DFT code for the band gap and the permittivities, and pydefect 0.10.1 for the correction"}, "notes": ["The remaining notes are on the crystal's structure and ground state.", "Without spin–orbit coupling, the gap in r²SCAN of a compound of Pb, Bi or Po can be far wider than the real one, as it is in PbTe and Bi₂Te₃.", "With spin–orbit coupling a gap in r²SCAN is usually too narrow, so it needn't be nearer the real one than the gap without."], "caution": "Some of these results are doubtful; see the notes after them.", "values": {"host_band_gap_eV": 1.26, "stable_charges": [3, 1, 0, -1], "further_charges_may_be_stable": true, "transition_levels": [{"charges": "+3/+1", "above_valence_band_eV": 0.11, "below_conduction_band_eV": 1.15}, {"charges": "+1/0", "above_valence_band_eV": 0.37, "below_conduction_band_eV": 0.89}, {"charges": "0/-1", "above_valence_band_eV": 0.5, "below_conduction_band_eV": 0.76}]}, "structure": {"cell": {"a": 4.396}, "sites": [["Mg", "3c", 0, 0.5, 0.5], ["Bi", "1a", 0, 0, 0], ["N", "1b", 0.5, 0.5, 0.5]], "relaxed_in": "r²SCAN", "starting_structure": "a calculated one from the Open Quantum Materials Database"}, "ground_state": {"method": "r²SCAN", "program": "our DFT code", "energy_above_hull_meV_per_atom": 0, "magnetic_order": "none"}, "notes_on_the_results": {"notes": ["Charges from +3 to −3 were calculated, in a supercell of 50 atoms whose images lie 9.8 Å apart. There, at one mean-value k-point, away from Γ, VASP relaxed 58 defect structures with PBEsol, and then, with r²SCAN, the best at each charge that the defect held. A relaxation stops, often at its first step in the second functional, once it is predicted to gain under 4 meV more in the first or 8 meV in the second, and that gain is counted. One that runs out of steps may have up to 50 meV left. The size correction (after Kumagai and Oba) uses a static permittivity of 27.", "VASP then ran HSE06 on seven of the defect's structures and on the perfect cell, with the atoms held. Those are the states that were stable in r²SCAN or might become so, and the hybrid hasn't tested any other charge. The valence-band top is the perfect cell's highest level, moved by r²SCAN's step from its k-point to the true top, and the gap of 1.3 eV is HSE06's by our DFT code. These values leave out spin–orbit coupling, which narrows the ground state's gap by 0.41 eV.", "As the Fermi level rises through the gap, the defect's charge goes from +3 to +1, then 0, then −1. (+3/+1) lies 0.11 eV above the valence-band top and 1.15 eV below the conduction-band bottom. It takes more than one electron at once (negative U), and there the charge +2 lies 0.19 eV higher. (+1/0) lies 0.37 eV above the valence-band top and 0.89 eV below the conduction-band bottom. (0/−1) lies 0.50 eV above the valence-band top and 0.76 eV below the conduction-band bottom.", "Counting from the valence-band top, the study from r²SCAN's energies, in the same gap, has (+3/+1) at 0.14 eV; (+1/0) at 0.38 eV; (0/−1) at 0.58 eV.", "At a charge of −1, it has 6 Mg at 2.54 to 2.63 Å, and one N atom has moved 3.3 Å away from it. At a charge of 0, with one unpaired electron and 76% of the atoms' spin on five Bi, it has 6 Mg at 2.53 to 2.63 Å, and one N atom has moved 3.2 Å away from it. At a charge of +1, it has 6 Mg at 2.53 to 2.69 Å, and one N atom has moved 3.0 Å away from it. At a charge of +3, it has 2 N at 2.29 to 2.69 Å, 1 Mg at 2.75 Å and 2 Bi at 3.00 to 3.03 Å, and one Mg atom has moved 2.5 Å away from it.", "Where this defect's charge is +3, an atom has left its site, or a carrier lies some way off, so the defect has no clear centre. The size correction's point charge is then put at whichever of several places, among the defect's parts, makes the correction largest. One point charge describes so extended a defect only roughly, so that energy and its levels are less sure.", "That near the valence-band top, and at so high a charge, (+3/+1) may not lie in the gap at all, given the error of the correction for the cell's size. The search stops at a charge of +3, though the defect has more electrons to lose. So a level may be missing where the Fermi level is low. At a charge of −1, besides the usual starting structures, one of the structures began with this Bi in the void that the usual ones gave it at a charge of +1. No such starting structure gave a lower state that holds its charge. At charges of +3, +1 and −1, eleven of the structures began with this Bi exchanged with a nearby N. Low-lying results were relaxed at neighbouring charges too. The promising ones were relaxed with r²SCAN too, and were to count only where they lay over 0.05 eV below the best other structure. In VASP's runs with r²SCAN, those led to a lower structure than the rest of the search did, by 0.20 eV at +2, 0.25 eV at +1, 1.16 eV at 0 and 1.13 eV at −1. At +2 and +1 the hybrid was run both on the best of those structures and on the best other one, and took the lower by its own energies. At +2, +1, 0 and −1 this Bi has taken the place of one N, and lies 0.13 to 0.26 Å from that site. So the defect is there really Bi on N's site, with an interstitial N 3.23 to 3.36 Å away. At +1 that N has 4 Mg at 2.05 to 2.14 Å and 1 Bi at 2.35 Å. No barrier between the forms was calculated, so a higher one may persist, with other levels. The distortions that might trap a carrier at −1 were sought only on the Bi and the atoms nearest it, which needn't include the displaced N. Once this Bi has the site of one N, and that atom lies about 4.2 Å away or more, the two are taken as separate defects, and aren't counted here. Those may together cost less.", "Each charge's spin was chosen at a k-point that splits degenerate levels, and in PBEsol unless another came close there, so a higher one may be the true one. Only its likeliest places were calculated, so a lower one may have been missed. At a charge of +3 it has pushed one Mg so far that it may have taken that atom's site, and left that atom as the interstitial. The two may then cost less apart. Only the nearest neighbours are listed, so longer bonds may be left out.", "The charge 0 is stable by only 0.07 eV, which is within this method's error, so it may not be stable at all."], "on_the_method": {"known_error": "This sort of defect wasn't checked systematically, but donors' levels deeper than 0.1 eV were 0.3 eV from measured ones on average, and anion vacancies' 0.5 eV."}}, "run_times": {"this_property": ["Our DFT code, r²SCAN single point (5 atoms, 108 k-points): 5 s on 4 vCPUs (AMD EPYC).", "Our DFT code, HSE06 single point with band energies (5 atoms, 256 k-points, bands at 3 k-points): 24 s on 16 vCPUs (Intel Xeon).", "Our DFT code, r²SCAN single point with band energies (5 atoms, 256 k-points, bands at 4 k-points): 8 s on 4 vCPUs (Intel Xeon).", "Our DFT code, r²SCAN DFPT Γ-point phonons, permittivity and Born charges with their ground state (5 atoms, 256 k-points, 2,048-point k-mesh for the density and further k-points of its own for the field's response): 2.0 min on 4 vCPUs (Intel Xeon).", "pydefect, finite-size charge corrections, 70 runs: 1 to 5 s each on 4 vCPUs, summing to 3.0 min.", "Its runs, timed or not, include those on the perfect crystal, and the semilocal search for the defect's structures."]}}